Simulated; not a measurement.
{"formula": "Ca2CuO2F2", "space_group": "I4/mmm", "property": "refractive index and optical absorption", "method": {"name": "r²SCAN by independent particles, moved to HSE06's gap, without excitons, local fields, phonons or spin–orbit coupling", "program": "dft", "known_error": "We have no test on magnets, and in our tests on 54 other crystals with direct gaps over 1.2 eV, it missed the refractive index measured below the gap by 3% on average."}, "notes": ["The onsets share the error of HSE06's gap. In our tests on nine magnetic oxides of copper, HSE06's gap was always wider than the measured one, by 1.4 eV on average.", "The remaining notes are on the crystal's structure and ground state.", "r²SCAN can choose the wrong magnetic order, or give one to a crystal that really has none."], "caution": "Some of these results are doubtful; see the notes after them.", "structure": {"cell": {"a": 3.839, "c": 11.778}, "sites": [["Ca", "4e", 0, 0, 0.365], ["Cu", "2a", 0, 0, 0], ["O", "4c", 0, 0.5, 0], ["F", "4d", 0, 0.5, 0.25]], "relaxed_in": "r²SCAN", "starting_structure": "a calculated one, made by putting other elements into a structure from the Materials Project or the Crystallography Open Database and relaxing it with the learned potential PET-OMat"}, "values": {"refractive_index_at_long_wavelengths": 1.99, "electronic_permittivity": 3.95, "refractive_index_at_589_nm": 2.13, "refractive_index_at_589_nm_by_polarisation": {"across c": 2.32, "along c": 1.67}, "birefringence_at_long_wavelengths": 0.482, "birefringence_at_589_nm": 0.653, "abbe_number": null, "onset_of_direct_absorption_at_1_per_μm_eV": 3.55, "onset_above_band_gap_eV": 1.03, "onset_of_direct_absorption_at_10_per_μm_eV": 3.55, "direct_absorption_at_589_nm_per_μm": 0, "efficiency_of_an_ideal_solar_cell_0.5_μm_thick_by_direct_absorption_percent": 0.7}, "ground_state": {"method": "r²SCAN", "program": "dft", "energy_above_hull_meV_per_atom": 13, "magnetic_order": "antiferromagnetic"}, "notes_on_the_results": {"notes": ["Every transition is moved up by 2.28 eV, which makes the least direct gap 3.55 eV, as in HSE06. The band gap in HSE06 is 2.52 eV, and without phonons nothing is absorbed between the two.", "The transition across r²SCAN's least direct gap is allowed: its Kane energy 2|p|²/m is 1.86 eV, as a mean over polarisations (2.8 across c and 0.00 along c).", "Some polarisation reaches 1 per μm at 3.55 eV, and at 7.39 eV all of them do, a spread of 3.83 eV. By axis, it is first reached at 3.55 eV across c and 7.39 eV along c.", "Up to 11 eV, the mean ε₂, smoothed, has peaks of 13 at 3.7 eV, 0.93 at 5.6 eV and 2.2 at 6.8 eV.", "The mean index rises by 0.1420 from 656 to 486 nm, for an Abbe number of 7.9, which doesn't count, since with phonons the crystal would absorb some of that light across its indirect gap.", "Sunlight (AM1.5G) offers 5.9 mA/cm² above the band gap of 2.52 eV, of which a film 500 nm thick on a mirror, with no reflection at its front, absorbs 0.4 by direct transitions. With only the radiative loss of a perfect absorber with that gap, a film's efficiency would be 0.7%. With so indirect a gap a real film also absorbs with a phonon's help, as silicon does, and could be far more efficient. That is as uncertain as the absorption near the edge.", "The shift exceeds the gap that it corrects, so the strength of the absorption near the edge is uncertain. Where that absorption is strong, the index is uncertain too, even at long wavelengths. In a magnet one shift for all transitions is crude, and those within an ion's own shell, which colour many such crystals, are missing.", "The remaining notes are on the crystal's structure and ground state.", "Without a U, the gap in r²SCAN of a compound with moments on an open d shell can be several times too narrow."]}, "run_times": {"this_property": ["HSE06 single point with band energies (14 atoms, 36 k-points, bands at 5 k-points, spin-polarised): 25 s on 16 vCPUs (AMD EPYC).", "r²SCAN single point with independent-particle optics, 2 runs (14 atoms, 256 k-points, spin-polarised): 27 s (1 k-point for the optics, 39 empty bands) and 6.2 min (60 empty bands) on 16 vCPUs (AMD EPYC).", "Together these used 1.9 vCPU-hours."]}}